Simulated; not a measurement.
{"formula": "Ba4Rh3Cu", "space_group": "Pmm2", "property": "orbital make-up of the electronic states", "method": {"name": "r²SCAN, with Löwdin's projections of the states", "program": "our DFT code", "known_error": "In our tests on 61 crystals, our DFT code and VASP agreed within 0.05 eV on a centre and 1 point on a share nine times in ten, but another choice of orbitals often changes a share by 10 to 60% of itself, and typically moves a centre by 0.1 eV, or by 0.3 for an early metal's d and 0.7 for a metal's p."}, "notes": ["Our DFT code projects the states on free atoms' orbitals, made orthogonal by Löwdin's method, and our own script averages over energy, so counts and shares are approximate.", "A shell's centre is the mean energy of the middle 80% of its filled states, over all its element's atoms, and its marks are the means around their 10% and 90% points. Its count includes its share of the bonds, so a formally empty shell has one too.", "Energies are from the Fermi level, and states are counted down to −12 eV, or −17 for Ba 5p. A shell may have gaps between its marks, so its centre is a mean and needn't be a level. Weight in a distant band can pull a mark far out, and the centre too.", "Densities of states are of both spins, and are converged to about 5%, except beside narrow peaks and in dips. Those at the Fermi level are averaged over about 0.1 eV, so beside a steep edge they take in its tail.", "The rest of the states lies in shells that aren't named, such as most elements' outer s, or in no orbital, as between the atoms. Most metals' empty p shells aren't projected on, so their neighbours' counts and shares take in part of that weight.", "The empty d shell of Ba is projected on for the shares, and not for the counts.", "The d shell of Ba is wide enough to take in part of the neighbours' states, so its weight at the Fermi level can be too high.", "These states are calculated without spin–orbit coupling, which would split Ba 5p."], "caution": "The crystal's structure or ground state is in some doubt; see the notes after the results.", "structure": {"cell": {"a": 4.664, "b": 4.797, "c": 10.805}, "sites": [["Ba", "1a", 0, 0, 0], ["Ba", "1b", 0, 0.5, 0.4932], ["Ba", "1c", 0.5, 0, 0.292], ["Ba", "1d", 0.5, 0.5, 0.7809], ["Rh", "1a", 0, 0, 0.6749], ["Rh", "1b", 0, 0.5, 0.1724], ["Rh", "1c", 0.5, 0, 0.6005], ["Cu", "1d", 0.5, 0.5, 0.1005]], "relaxed_in": "r²SCAN", "starting_structure": "a calculated one from the Alexandria database"}, "values": {"filled_shells": {"Ba 5p": {"electrons_per_atom": 6.0, "centre_eV": -13.87, "lower_mark_eV": -14.3, "upper_mark_eV": -13.5}, "Rh 4d": {"electrons_per_atom": 8.7, "centre_eV": -1.89, "lower_mark_eV": -3.5, "upper_mark_eV": -0.8}, "Cu 3d": {"electrons_per_atom": 9.8, "centre_eV": -2.81, "lower_mark_eV": -3.3, "upper_mark_eV": -1.8}}, "states_at_the_fermi_level_per_eV_per_atom": 0.57, "mean_states_per_eV_per_atom_in_ranges_from_the_fermi_level": {"−1.5 to 0 eV": 1.12, "−0.3 to 0 eV": 0.73, "0 to 0.3 eV": 0.48, "0 to 1.5 eV": 0.81}, "shares_at_the_fermi_level_percent": {"Rh 4d": 43, "Ba 5d": 31, "Cu 3d": 4, "the rest": 22}, "states_at_the_fermi_level_per_eV_per_atom_of_its_element": {"Ba 5d": 0.36, "Rh 4d": 0.65, "Cu 3d": 0.17}}, "ground_state": {"method": "r²SCAN", "program": "our DFT code", "energy_above_hull_meV_per_atom": 29, "magnetic_order": "ferromagnetic", "kind_of_order_is_decided_in_this_method": false}, "notes_on_the_results": {"notes": ["Within 1.5 eV of the Fermi level the density of states, per eV and atom and averaged over about 0.1 eV, is highest (2.44) at the lower end of that range. Within 1.5 eV of the Fermi level it is lowest (0.40) at +0.15 eV.", "The remaining notes are on the crystal's structure and ground state.", "The magnetic order is undecided, since the lowest states are too close to rank with confidence. DFT often gives a metal weak moments that the real one lacks, so this one's may not be real."]}, "run_times": {"this_property": ["Our DFT code, r²SCAN single point with density of states, 2 runs (8 atoms, 256 k-points, 1,176-point k-mesh for the density of states, spin-polarised): 2.4 to 2.5 min each on 16 vCPUs (AMD EPYC).", "Of these, the runs added for the analysis of the shells (methods run: r²SCAN) used 38 vCPU-minutes.", "Of these, the runs added for the analysis of the Fermi level (methods run: r²SCAN) used 39 vCPU-minutes.", "A calculation may also rest on runs that weren't added for it."]}}